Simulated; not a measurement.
{"title": "Selective deposition: binding and first reactions of SiMe₃Cl [chlorotrimethylsilane] on bare W(110)", "notation": "A star marks what is bound to the surface. Me is methyl.", "series": [{"series": "Selective deposition: SiMe₃Cl [chlorotrimethylsilane] on each surface", "what_changes": "the surface"}, {"series": "Selective deposition: each inhibitor on bare W(110)", "what_changes": "the inhibitor"}], "method": {"slab": "The slab was cut from the bulk crystal, with 4 atomic layers. The lowest 2 are held at the bulk's places. For this record DFT relaxed all but the 32 held atoms of the slab's 64 (W₆₄), in a periodic cell of 10.95 by 10.95 Å at 109° (1.13 nm²) that is 25 Å high.", "dft": "Plane-wave PAW DFT, with a cutoff of 510 eV (around which the plane waves fade out), a 3×3 mesh of k-points centred on Γ, Gaussian smearing of 0.2 eV and a dipole correction. Each gas is one molecule in a box, at the same cutoff. Structures were converged on r²SCAN+rVV10's own forces, to 0.03 eV/Å unless a doubt says otherwise, by our optimiser, in which a learned potential only chooses the next point. Each energy is then a single point with a search for lower electronic states, magnetic ones included. The values in optB88-vdW, rev-vdW-DF2 and RPBE are such single points on r²SCAN+rVV10's structures, and not those methods' own minima or saddles. RPBE has no dispersion term, so can put a state that dispersion binds, as it does a large adsorbed molecule, far too high.", "search_for_poses": "Poses of the whole molecule were proposed by the learned potential PET-MAD-S 1.6.0 and another learned potential, from 240 starts and by brief heating. DFT relaxed 6 of the lowest. The bound state is the lowest that stayed whole, of those and of the reactions' own starts, and a lower one may exist.", "search_for_reactions": "The sorts of reaction were chosen by rule, from the molecule's groups and the face's sites. Each was searched with the potential PET-MAD (PET-MAD-S 1.6, learned from r²SCAN without spin), with D3(BJ) added, from many docked starts at a few sites of each kind and from the lowest poses, by climbing from half-made bonds and by driving them. DFT followed the likeliest paths of the likeliest sorts, going by their tops and by how firmly their products are held. A product is its own path's, and a lower one may lie at another site. A saddle has a negative curvature in DFT, and was followed down on both sides. No barrier was searched for between the gas, the bound state and a path's own start. A lower path, or another reaction altogether, may exist.", "warnings": "The optimiser's points go through the program's interface for dynamics, which can warn of a trajectory's energy whenever the search jumps to an unrelated structure. A real change of electronic state at a given structure shows against its single point, and is then listed as a doubt.", "states": "All of these are r²SCAN+rVV10's, unless a key names another method. An atom's number is its place in the cell, and a bonded neighbour is any atom within about 1.3 times the sum of the covalent radii, which at a saddle can be a mere contact. Energies count from the surface before the step, with any arriving gas far away. An imaginary wavenumber is from DFT's curvature along a direction that the optimiser's model gave, so its size is a lower limit. Where a molecule has no bound empty level, its LUMO is a state of its box. A d band's centre is taken from 10 eV below the Fermi level to 5 eV above. The dipole is the whole cell's, and is positive where its positive end is on top. Lists of vibrations hold the other atoms still, and so can give a smaller imaginary one. Positions are those of the molecule and the atoms that hold it, with the vacuum along +z."}, "known_errors": ["This method's transition states missed our check against measurements: r²SCAN+rVV10 put 18 of 19, mostly of small molecules on silicon and metals, lower against the gas than experiments do, and was off by 0.38 eV on average (76% of their mean size, or 3.7 decades in a rate at 250 °C), and rev-vdW-DF2 by 0.30 eV (59%). A second check judged r²SCAN+rVV10's mean errors by pass marks that we fixed beforehand. Its measurements are mostly of small molecules, and its desorptions mostly of weakly bound ones, near 200 K. The 55 free-energy barriers to desorption from metals were 22% off, mostly too high, which passes, but is no better than guessing one value for all (rev-vdW-DF2 was 30% off, mostly too low, and misses). Without Au and Ag r²SCAN+rVV10's error is 32%, which would miss. The 31 on bare oxides and graphite were 18% off, which passes (rev-vdW-DF2 was 29% off, and misses). The 20 prefactors of desorption were 1.5 decades off, mostly too high, which only just passes, but is no better than guessing one value for all. The 16 free-energy barriers to a first reaction on metals were 26% off, mostly too low, which misses (rev-vdW-DF2 was 26% off, mostly too low, and misses). The 14 free-energy barriers to a layer's decomposition on metals were 51% off, mostly too high, which misses, and is no better than guessing one value for all (rev-vdW-DF2 was 50% off, and misses). The worst was four times too high, in a perfect layer that left its fragments no free site, and 3 more layers gave no value. The 10 chances that a precursor reacts at a collision were 4.2 decades off, too high in 8, which misses, and is no better than guessing one value for all (rev-vdW-DF2 was 4.0 decades off, too high in 8, and misses). About half of those references are our estimates from the dose that saturates a face, whereas the calculation is for its best site. The 12 chances that H₂ or CH₄ reacts at a collision with a metal were 1.6 decades off, too high in 12, which passes (rev-vdW-DF2 was 1.0 decades off, too high in 10, and passes). The 43 full layers' densities were 27% off, which misses. On metals the outcome was right for 42 of 43 molecules that react on heating, and 18 of 27 that leave whole, which misses. Another 5 of its slowest cases hadn't ended. No rate was checked for a precursor of Mo, Ru or Hf, on a native oxide, or for any precursor on a layer.", "In r²SCAN+rVV10, 39 bound states moved by 0.02 eV on average (1% of the binding), and by 0.2 eV at most. The tops of 34 fastest reactions moved by 0.11 eV (11% of the barrier): four were lower by 0.1 to 0.5 eV, and three were higher, the worst by 0.8 and 1.2 eV. Once a slower reaction's top fell by 0.5 eV, which made it the fastest. Both searches share their potentials and their rules for sites, so they can miss the same path.", "Outside the rates, energies are electronic ones, extrapolated to no smearing, with no zero-point, thermal or entropy terms and no spin–orbit coupling. They hold for this slab and coverage, and the slab's size wasn't varied for this case.", "The face is one ideal slab, without steps, defects or impurities other than any that its description names, and it carries one such molecule in each cell.", "These are calculated steps on ideal slabs, and no forecast of whether or where a film grows, even where the methods agree. A rule that we built on such steps called 22 of 50 published cases of selective deposition rightly (44%), where always saying “no selectivity” gets 25."], "binding": {"value": {"quantity": "adsorption energy, which is negative where it binds. With its sign turned it's the barrier to desorption, if none lies in the way of adsorption", "eV": {"r²SCAN+rVV10": -0.8, "optB88-vdW": -0.73, "rev-vdW-DF2": -0.66, "RPBE": 0.26}, "agreement": "The slab's 3 methods with dispersion agree on the sign, and span 0.14 eV, or 18% of r²SCAN+rVV10's value. RPBE, without dispersion, has the opposite sign to r²SCAN+rVV10."}, "relaxed_poses_above_the_lowest_in_r²SCAN+rVV10_eV": "0.00 (it reacted), 0.56 (it reacted), 0.56 (it reacted), 1.76, 1.77, 2.10. These are the relaxations' own energies, before any search for a lower magnetic state.", "held_by": "1 bond between its Cl and the face's W", "shortest_distances_Å": {"its Cl to the face's W": 2.64}, "its_most_stretched_bond": "Si–Cl, by 3%", "states": {"the surface alone": {"bonded_neighbours_Å": {"W49": "10 W at 2.68 to 3.16", "W54": "10 W at 2.68 to 3.16"}, "bader_charges_e": {"W49": -0.06, "W54": -0.06}, "work_function_eV": 4.99, "d_band_centres_from_the_fermi_level_eV": {"W49": -0.2, "W54": -0.2}, "dipole_e_Å": 0.06}, "the free molecule": {"bonded_neighbours_Å": {"H69": "C66 1.09", "Cl78": "Si65 2.08"}, "bader_charges_e": {"H69": 0.01, "Cl78": -0.81}, "homo_lumo_gap_eV": {"r²SCAN+rVV10": 7.09}}, "the bound molecule": {"bonded_neighbours_Å": {"W49": "Cl78 2.64, 10 W at 2.75 to 3.18", "W54": "10 W at 2.67 to 3.17", "H69": "C66 1.10", "Cl78": "Si65 2.15, W49 2.64"}, "bader_charges_e": {"W49": 0.12, "W54": -0.05, "H69": 0.01, "Cl78": -0.79, "sum over the atoms from the gas": -0.03}, "work_function_eV": 3.77, "dipole_e_Å": 0.82}}, "vibrations": {"method": "r²SCAN+rVV10, harmonic, with imaginary wavenumbers written as negative", "moving_atoms": "C3H9ClSi", "zero_point_energy_less_the_reactants_eV": -0.01, "wavenumbers_per_cm": [3116, 3104, 3102, 3101, 3058, 3050, 3021, 2977, 2962, 1452, 1446, 1433, 1425, 1421, 1413, 1277, 1271, 1260, 863, 852, 834, 766, 758, 691, 690, 668, 630, 407, 239, 223, 217, 189, 175, 165, 161, 138, 106, 68, 43, 33, 27, 21]}, "positions_Å": "W49 3.65 5.17 12.73; W54 5.49 7.75 12.64; Si65 3.89 6.59 16.66; C66 5.50 7.41 16.25; H67 5.79 8.07 17.07; H68 6.30 6.69 16.09; H69 5.42 8.04 15.36; C70 3.93 5.76 18.32; H71 4.03 6.51 19.11; H72 3.01 5.20 18.51; H73 4.77 5.07 18.40; C74 2.42 7.69 16.45; H75 1.48 7.14 16.56; H76 2.44 8.48 17.20; H77 2.41 8.17 15.46; Cl78 3.62 4.90 15.36"}, "reactions": [{"sort": "scission of one of its C–H bonds", "equation": "SiMe₃Cl → C₃H₈ClSi* + H*, by C–H scission", "reacting_bonds": {"where_the_path's_search_began": "at a C bonded to three H and one Si, over one W atom", "bonds_to_break": ["C66–H68"], "pairs_that_the_search_drew_together": ["H68–W52", "C66–W52"]}, "outcome": "One saddle was found on the path.", "values": [{"quantity": "barrier, from the bound molecule to the highest saddle", "eV": {"r²SCAN+rVV10": 0.57, "optB88-vdW": 0.68, "rev-vdW-DF2": 0.58, "RPBE": 0.82}, "agreement": "The slab's 3 methods with dispersion span 0.11 eV, or 19% of r²SCAN+rVV10's value."}, {"quantity": "energy of the highest saddle, from the reactants apart", "eV": {"r²SCAN+rVV10": -0.23, "optB88-vdW": -0.05, "rev-vdW-DF2": -0.08, "RPBE": 1.08}, "agreement": "The slab's 3 methods with dispersion agree on the sign, and span 0.18 eV, or 78% of r²SCAN+rVV10's value. RPBE, without dispersion, has the opposite sign to r²SCAN+rVV10."}, {"quantity": "reaction energy with all the products on the surface, from the reactants apart", "eV": {"r²SCAN+rVV10": -1.8, "optB88-vdW": -1.33, "rev-vdW-DF2": -1.44, "RPBE": -0.07}, "agreement": "The slab's 3 methods with dispersion agree on the sign, and span 0.47 eV, or 26% of r²SCAN+rVV10's value. RPBE, without dispersion, has the same sign as r²SCAN+rVV10."}], "states": [{"state": "the path's start", "is": "a minimum", "energy_eV": -0.79, "lengths_Å": {"C66–H68": 1.1, "H68–W52": 2.71, "C66–W52": 3.61}, "bonded_neighbours_Å": {"W52": "10 W at 2.67 to 3.17", "C66": "H69 1.09, H67 1.09, H68 1.10, Si65 1.85", "H68": "C66 1.10"}, "bader_charges_e": {"W52": -0.05, "C66": -0.8, "H68": 0.01, "sum over the atoms from the gas": -0.03}, "work_function_eV": 3.76, "dipole_e_Å": 0.82, "other_bonds_since_the_reactants": "W53–Cl78 formed"}, {"state": "the saddle", "is": "a saddle", "energy_eV": -0.23, "lengths_Å": {"C66–H68": 1.48, "H68–W52": 1.84, "C66–W52": 2.42}, "imaginary_wavenumber_per_cm": 1129, "bonded_neighbours_Å": {"W52": "H68 1.84, C66 2.42, 10 W at 2.75 to 3.18", "C66": "H67 1.09, H69 1.10, Si65 1.85, W52 2.42", "H68": "W52 1.84"}, "bader_charges_e": {"W52": 0.25, "C66": -1.05, "H68": -0.14, "sum over the atoms from the gas": -0.4}, "work_function_eV": 3.82, "dipole_e_Å": 0.79, "other_bonds_since_the_reactants": "W53–Cl78 formed"}, {"state": "the path's end", "is": "a minimum", "energy_eV": -1.8, "lengths_Å": {"C66–H68": 3.39, "H68–W52": 2.04, "C66–W52": 2.33}, "bonded_neighbours_Å": {"W52": "H68 2.04, C66 2.33, 10 W at 2.67 to 3.24", "C66": "H67 1.13, H69 1.16, Si65 1.88, W51 2.31, W52 2.33, W63 2.59", "H68": "W49 1.90, W52 2.04, W53 2.05"}, "bader_charges_e": {"W52": 0.32, "C66": -1.27, "H68": -0.5, "sum over the atoms from the gas": -1.09}, "work_function_eV": 3.9, "dipole_e_Å": 0.74, "other_bonds_since_the_reactants": "W49–H68, W51–C66, W51–H69, W53–H68, W56–Cl78 and W63–C66 formed"}], "vibrations_at_its_top": {"method": "r²SCAN+rVV10, harmonic, with imaginary wavenumbers written as negative", "moving_atoms": "C3H9ClSiW", "zero_point_energy_less_the_reactants_eV": -0.17, "wavenumbers_per_cm": [3115, 3105, 3103, 3084, 3074, 3021, 2995, 2994, 1674, 1449, 1444, 1433, 1426, 1336, 1277, 1271, 927, 897, 859, 806, 779, 738, 732, 693, 662, 634, 449, 407, 319, 266, 224, 199, 184, 168, 155, 140, 132, 126, 118, 108, 88, 57, 47, 33, -1132]}, "positions_Å": {"the saddle": "W52 4.57 2.58 12.75; W53 6.41 5.18 12.72; Si65 5.05 4.10 16.35; C66 4.53 2.78 15.17; H67 3.52 2.43 15.43; H68 4.43 3.81 14.12; H69 5.23 1.94 15.24; C70 3.75 5.38 16.64; H71 2.87 4.92 17.11; H72 4.11 6.17 17.30; H73 3.42 5.84 15.70; C74 5.85 3.46 17.90; H75 6.27 4.27 18.50; H76 5.11 2.93 18.50; H77 6.65 2.76 17.66; Cl78 6.66 5.14 15.35", "the path's end": "W49 3.63 5.15 12.65; W51 5.52 -0.04 12.64; W52 4.52 2.53 12.68; W53 6.40 5.17 12.63; W56 7.33 2.56 12.71; W63 2.73 0.03 12.68; Si65 5.00 1.95 15.89; C66 4.42 0.97 14.40; H67 3.43 0.54 14.76; H68 4.92 4.24 13.71; H69 5.15 0.09 14.61; C70 3.92 3.35 16.46; H71 2.88 3.00 16.49; H72 4.21 3.65 17.47; H73 3.96 4.22 15.81; C74 5.35 0.78 17.30; H75 5.82 1.30 18.13; H76 4.41 0.34 17.66; H77 6.01 -0.03 16.98; Cl78 6.95 2.69 15.39"}}, {"sort": "scission of its Si–Cl bond", "equation": "SiMe₃Cl → SiMe₃* + Cl*", "reacting_bonds": {"where_the_path's_search_began": "with only the ligand brought to a W atom bonded to ten W", "bonds_to_break": ["Si65–Cl78"], "pairs_that_the_search_drew_together": ["Cl78–W50"]}, "outcome": "One saddle was found on the path. The product has a lower form, which a learned potential found and DFT relaxed, and the way to it wasn't calculated. The reaction energy is that form's.", "values": [{"quantity": "barrier, from the bound molecule to the highest saddle", "eV": {"r²SCAN+rVV10": 0.47, "optB88-vdW": 0.56, "rev-vdW-DF2": 0.48, "RPBE": 0.73}, "agreement": "The slab's 3 methods with dispersion span 0.09 eV, or 19% of r²SCAN+rVV10's value."}, {"quantity": "energy of the highest saddle, from the reactants apart", "eV": {"r²SCAN+rVV10": -0.32, "optB88-vdW": -0.16, "rev-vdW-DF2": -0.18, "RPBE": 0.99}, "agreement": "The slab's 3 methods with dispersion agree on the sign, and span 0.16 eV, or 50% of r²SCAN+rVV10's value. RPBE, without dispersion, has the opposite sign to r²SCAN+rVV10."}, {"quantity": "reaction energy with all the products on the surface, from the reactants apart", "eV": {"r²SCAN+rVV10": -2.56, "optB88-vdW": -1.98, "rev-vdW-DF2": -2.15, "RPBE": -0.59}, "agreement": "The slab's 3 methods with dispersion agree on the sign, and span 0.58 eV, or 23% of r²SCAN+rVV10's value. RPBE, without dispersion, has the same sign as r²SCAN+rVV10."}], "notes": ["In the potential, 7 of the 22 paths that were found reached the product with no saddle."], "states": [{"state": "the saddle", "is": "a saddle", "energy_eV": -0.32, "lengths_Å": {"Si65–Cl78": 2.48, "Cl78–W50": 2.54}, "imaginary_wavenumber_per_cm": 164, "bonded_neighbours_Å": {"W50": "Cl78 2.54, 10 W at 2.68 to 3.18", "Si65": "C66 1.85, C74 1.86, C70 1.87, Cl78 2.48", "Cl78": "Si65 2.48, W50 2.54, W51 2.66, W62 2.67"}, "bader_charges_e": {"W50": 0.04, "Si65": 2.66, "Cl78": -0.75, "sum over the atoms from the gas": -0.22}, "work_function_eV": 3.7, "dipole_e_Å": 0.86, "other_bonds_since_the_reactants": "W51–Cl78 and W62–Cl78 formed"}, {"state": "the settled product", "bonded_neighbours_Å": {"W50": "Si65 2.62, 10 W at 2.70 to 3.15", "Si65": "C70 1.89, C66 1.91, C74 1.91, W50 2.62, W54 2.75, W49 2.75", "Cl78": "W63 2.47, W62 2.58, W51 2.58"}, "bader_charges_e": {"W50": 0.08, "Si65": 1.86, "Cl78": -0.65}, "work_function_eV": 4.07, "dipole_e_Å": 0.63}]}, {"sort": "a reaction in which its Si–Cl bond parts", "equation": "SiMe₃Cl → SiC₃H₉* + Cl*", "reacting_bonds": {"where_the_path's_search_began": "as in a pose that reacted while it was relaxed", "bonds_to_break": ["Si65–Cl78"], "pairs_that_the_search_drew_together": ["Si65–W54", "Cl78–W62"]}, "outcome": "One saddle was found on the path. The product has a lower form, which a learned potential found and DFT relaxed, and the way to it wasn't calculated. The reaction energy is that form's.", "values": [{"quantity": "barrier, from the bound molecule to the highest saddle", "eV": {"r²SCAN+rVV10": 0.48, "optB88-vdW": 0.57, "rev-vdW-DF2": 0.49, "RPBE": 0.74}, "agreement": "The slab's 3 methods with dispersion span 0.09 eV, or 19% of r²SCAN+rVV10's value."}, {"quantity": "energy of the highest saddle, from the reactants apart", "eV": {"r²SCAN+rVV10": -0.32, "optB88-vdW": -0.16, "rev-vdW-DF2": -0.17, "RPBE": 1.0}, "agreement": "The slab's 3 methods with dispersion agree on the sign, and span 0.16 eV, or 50% of r²SCAN+rVV10's value. RPBE, without dispersion, has the opposite sign to r²SCAN+rVV10."}, {"quantity": "reaction energy with all the products on the surface, from the reactants apart", "eV": {"r²SCAN+rVV10": -2.56, "optB88-vdW": -1.98, "rev-vdW-DF2": -2.15, "RPBE": -0.59}, "agreement": "The slab's 3 methods with dispersion agree on the sign, and span 0.58 eV, or 23% of r²SCAN+rVV10's value. RPBE, without dispersion, has the same sign as r²SCAN+rVV10."}], "states": [{"state": "the saddle", "is": "a saddle", "energy_eV": -0.32, "lengths_Å": {"Si65–Cl78": 2.48, "Si65–W54": 4.16, "Cl78–W62": 2.67}, "imaginary_wavenumber_per_cm": 165, "bonded_neighbours_Å": {"W54": "10 W at 2.68 to 3.17", "W62": "Cl78 2.67, 10 W at 2.69 to 3.19", "Si65": "C66 1.85, C74 1.85, C70 1.87, Cl78 2.48", "Cl78": "Si65 2.48, W50 2.54, W51 2.67, W62 2.67"}, "bader_charges_e": {"W54": -0.04, "W62": 0.03, "Si65": 2.66, "Cl78": -0.75, "sum over the atoms from the gas": -0.23}, "work_function_eV": 3.7, "dipole_e_Å": 0.86, "other_bonds_since_the_reactants": "W50–Cl78 and W51–Cl78 formed"}, {"state": "the settled product", "bonded_neighbours_Å": {"W54": "H76 2.12, C74 2.62, 10 W at 2.72 to 3.21, Si65 2.75", "W62": "Cl78 2.58, 10 W at 2.69 to 3.19", "Si65": "C70 1.89, C66 1.91, C74 1.91, W50 2.62, W54 2.75, W49 2.75", "Cl78": "W63 2.47, W62 2.58, W51 2.58"}, "bader_charges_e": {"W54": 0.12, "W62": 0.08, "Si65": 1.86, "Cl78": -0.65}, "work_function_eV": 4.07, "dipole_e_Å": 0.63}]}], "rates": {"about": "Rates are by transition-state theory, from each named method's energies on r²SCAN+rVV10's structures, with a value for each temperature. The spread is the range of the methods' logarithms. rev-vdW-DF2 and optB88-vdW are close kin, so their agreement shows little. Gases are ideal, with their translation, rigid rotation, symmetry number and spin. Calculated vibrations are r²SCAN+rVV10's harmonic ones, of the whole molecule and of the surface's light atoms that it engages. A small imaginary one counts as real, and any under 50 cm⁻¹ is raised to that. Estimated vibrations come from a rule of ours, which turns a gas's rigid motions into soft vibrations and is fitted to calculated ones, so their prefactors are only typical ones. On 919 calculated states, most of them outside that fit, it misses the free energy's thermal part by 12% on average (about 13-fold in a rate at 280 °C), and by far more with bulky ligands, so it's shifted to match a like calculated state where there is one. Every site is taken to cover 0.2 nm², to match the calculated one, to ignore its neighbours and to trap each molecule that strikes it while it's empty. Desorption follows from that by detailed balance. “At once” marks a constant over kT/h, about 10¹³ s⁻¹, where this theory fails and no spread is given. A reaction's rate is how fast an unreacted site is converted for good, if that were its only reaction. A product can fall back until its by-product leaves, or until a further step uses it up, which is assumed to take a second. Only the time that a site spends unreacted is counted, so a rate can exceed that step's. An H atom that splits off an arriving molecule on a metal is assumed not to return. The rate includes the wait for a molecule, so it can't exceed the collisions, and methods that all reach that limit may still differ on the barrier. Tunnelling, other conformers and a weakly bound molecule's free gliding are left out, so the spread isn't the whole error. These are single steps on an ideal face, and not rates of growth.", "celsius": [150, 250, 350, 450], "gas_pressure_Pa": 10, "log10_collisions_with_a_site_per_second": [4.4, 4.3, 4.3, 4.3], "the_whole_molecule": {"vibrations": "calculated", "entropy_of_adsorption_J_per_mol_K_at_250_C_and_1_bar": -149, "desorption": {"log10_prefactor_per_second_at_250_C": 15.9, "arrhenius_activation_energy_eV_at_250_C": {"r²SCAN+rVV10": 0.71, "rev-vdW-DF2": 0.57, "optB88-vdW": 0.64}, "log10_rate_constant_per_second": {"r²SCAN+rVV10": [7.5, 9.1, 10.2, 10.9], "rev-vdW-DF2": [9.1, 10.4, 11.3, 11.9], "optB88-vdW": [8.3, 9.8, 10.7, 11.4], "spread": [1.6, 1.3, 1.1, 1.0]}}, "log10_share_of_sites_taken_if_it_did_not_react": {"r²SCAN+rVV10": [-3.1, -4.8, -5.9, -6.7], "rev-vdW-DF2": [-4.7, -6.1, -7.0, -7.6], "optB88-vdW": [-3.9, -5.4, -6.4, -7.1], "spread": [1.6, 1.3, 1.1, 0.9]}}, "reactions": [{"equation": "SiMe₃Cl → C₃H₈ClSi* + H*, by C–H scission", "note": "By r²SCAN+rVV10 at 350 °C its H could return within a second, so its rate holds only if that H is carried off.", "vibrations": "calculated and estimated", "over_its_transition_state_from_the_bound_molecule": {"log10_prefactor_per_second_at_250_C": 12.2, "arrhenius_activation_energy_eV_at_250_C": {"r²SCAN+rVV10": 0.43, "rev-vdW-DF2": 0.44, "optB88-vdW": 0.54}, "log10_rate_constant_per_second": {"r²SCAN+rVV10": [7.1, 8.1, 8.7, 9.2], "rev-vdW-DF2": [6.9, 7.9, 8.6, 9.1], "optB88-vdW": [5.8, 7.0, 7.9, 8.5], "spread": [1.3, 1.1, 0.8, 0.7]}}, "log10_reverse_rate_constant_per_second": {"r²SCAN+rVV10": [-3.5, 0.0, 2.4, 4.1], "rev-vdW-DF2": [-1.0, 2.0, 4.1, 5.6], "optB88-vdW": [0.0, 2.8, 4.7, 6.1], "spread": [3.5, 2.8, 2.3, 2.0]}, "log10_chance_that_a_colliding_molecule_reacts_before_it_leaves": {"r²SCAN+rVV10": [-0.5, -1.1, -1.5, -1.7], "rev-vdW-DF2": [-2.2, -2.5, -2.7, -2.7], "optB88-vdW": [-2.5, -2.7, -2.9, -2.9], "spread": [2.0, 1.6, 1.4, 1.2]}, "log10_rate_per_site_per_second_if_it_were_the_only_reaction": {"r²SCAN+rVV10": [3.9, 3.3, 2.9, 2.6], "rev-vdW-DF2": [2.2, 1.9, 1.7, 1.5], "optB88-vdW": [1.9, 1.6, 1.4, 1.3], "spread": [2.0, 1.7, 1.5, 1.3]}}, {"equation": "SiMe₃Cl → SiMe₃* + Cl*", "vibrations": "calculated", "over_its_transition_state_from_the_bound_molecule": {"log10_prefactor_per_second_at_250_C": 12.0, "log10_rate_constant_per_second": {"r²SCAN+rVV10": [6.4, 7.5, 8.2, 8.7], "rev-vdW-DF2": [6.3, 7.4, 8.1, 8.7], "optB88-vdW": [5.3, 6.6, 7.5, 8.1], "spread": [1.1, 0.9, 0.7, 0.6]}}, "log10_rate_per_site_per_second_if_it_were_the_only_reaction": {"r²SCAN+rVV10": [3.3, 2.7, 2.3, 2.1], "rev-vdW-DF2": [1.6, 1.3, 1.1, 0.5], "optB88-vdW": [1.4, 1.2, 0.9, -0.6], "spread": [1.9, 1.5, 1.4, 2.7]}}, {"equation": "SiMe₃Cl → SiC₃H₉* + Cl*", "vibrations": "calculated and estimated", "over_its_transition_state_from_the_bound_molecule": {"log10_prefactor_per_second_at_250_C": 12.0, "log10_rate_constant_per_second": {"r²SCAN+rVV10": [6.4, 7.5, 8.2, 8.7], "rev-vdW-DF2": [6.3, 7.4, 8.1, 8.6], "optB88-vdW": [5.3, 6.6, 7.4, 8.1], "spread": [1.1, 0.9, 0.8, 0.6]}}, "log10_rate_per_site_per_second_if_it_were_the_only_reaction": {"r²SCAN+rVV10": [3.3, 2.7, 2.3, 2.0], "rev-vdW-DF2": [1.6, 1.3, 1.1, 0.5], "optB88-vdW": [1.4, 1.2, 0.9, -0.6], "spread": [1.9, 1.5, 1.4, 2.6]}}]}, "run_times": ["placing of the adsorbate's starts, by geometry alone: 3 s on 4 vCPUs (AMD EPYC).", "relaxations with a learned potential, and not DFT, 2 runs (78 atoms): 1 to 27 s each on one shared H100.", "anneals by molecular dynamics, and relaxations with a learned potential, and not DFT, 4 runs (78 atoms): 46 to 77 s each on one shared H100.", "search for poses with the learned potential PET-MAD-S 1.6.0 and D3 (78 atoms): 757 s on 16 vCPUs (AMD EPYC).", "r²SCAN+rVV10 relaxation, with the learned potential PET-MAD choosing the steps, 10 runs (64 to 78 atoms): 85 to 522 s each on 16 vCPUs (AMD EPYC).", "r²SCAN+rVV10 single point, with a search for lower electronic states, 14 runs (64 to 78 atoms): 464 to 755 s each on 16 vCPUs (AMD EPYC, Intel Xeon).", "r²SCAN+rVV10 relaxation of a molecule in the DFT code, with the learned potential PET-MAD choosing the steps (14 atoms): 22 s on 8 vCPUs (AMD EPYC).", "r²SCAN+rVV10 single point of a molecule in the DFT code, with a search for lower electronic states (14 atoms): 24 s on 8 vCPUs (AMD EPYC).", "search for the step's paths with the learned potential PET-MAD and D3(BJ), 2 runs (78 atoms): 957 to 1,897 s each on 16 vCPUs (AMD EPYC, Intel Xeon).", "r²SCAN+rVV10 search for saddles and their ends in the DFT code, with the learned potential PET-MAD choosing the steps, 3 runs (78 atoms): 2,454 to 4,863 s each on 16 vCPUs (AMD EPYC).", "rev-vdW-DF2 single point, with a search for lower electronic states, 4 runs (64 to 78 atoms): 237 to 410 s each on 16 vCPUs (AMD EPYC).", "optB88-vdW single point, with a search for lower electronic states, 4 runs (64 to 78 atoms): 236 to 379 s each on 16 vCPUs (AMD EPYC).", "RPBE single point, with a search for lower electronic states, 4 runs (64 to 78 atoms): 229 to 406 s each on 16 vCPUs (AMD EPYC).", "rev-vdW-DF2 single point of a molecule in the DFT code, with a search for lower electronic states (14 atoms): 27 s on 8 vCPUs (AMD EPYC).", "optB88-vdW single point of a molecule in the DFT code, with a search for lower electronic states (14 atoms): 27 s on 8 vCPUs (AMD EPYC).", "RPBE single point of a molecule in the DFT code, with a search for lower electronic states (14 atoms): 15 s on 8 vCPUs (AMD EPYC).", "rev-vdW-DF2 single points on 3 structures in the DFT code, with a search for lower electronic states, 3 runs (78 atoms): 762 to 1,108 s each on 16 vCPUs (AMD EPYC).", "optB88-vdW single points on 3 structures in the DFT code, with a search for lower electronic states, 3 runs (78 atoms): 848 to 1,098 s each on 16 vCPUs (AMD EPYC).", "RPBE single points on 3 structures in the DFT code, with a search for lower electronic states, 3 runs (78 atoms): 911 to 1,102 s each on 16 vCPUs (AMD EPYC).", "r²SCAN+rVV10 force constants by finite differences in the DFT code, 10 runs (64 to 78 atoms): 279 to 4,298 s each on 16 vCPUs (AMD EPYC).", "r²SCAN+rVV10 force constants by finite differences in the DFT code (14 atoms): 515 s on 8 vCPUs (AMD EPYC)."]}